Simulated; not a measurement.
{"formula": "Ba3Tb2P4S16", "space_group": "Pbcn", "property": "relaxed structure and ground state", "method": {"name": "r²SCAN+D3", "program": "our DFT code", "in_general": "The crystal is relaxed with density functional theory in our DFT code, a plane-wave PAW code, using r²SCAN+D3, with spin. That is r²SCAN, a meta-GGA functional, with the D3(BJ) correction for dispersion forces. DFT starts from a learned potential's guess (PET-MAD or PET-OMat) where that lies near the starting structure, and from the starting structure too where the guess goes far. A few collinear magnetic orders are tried wherever a moment survives, and the relaxation keeps the starting symmetry unless such an order lowers it. All this is at 0 K, for perfectly ordered crystals, without zero-point energy, spin–orbit coupling or a Hubbard U. D3 adds an attraction between pairs of atoms, whose strength goes by their elements and their numbers of neighbours. It is used with Becke–Johnson damping and without its three-body term. D4 has one, but its pair terms differ too, since they depend on charges and have other fitted numbers. In the binding between layers, chains or molecules, that difference outweighed the triples in about half of 38 crystals that we compared. For some elements the pairs' strength can change abruptly with the number of neighbours, which put steps of up to 75 meV per atom in the energies of their measured crystals as we scaled the cells. Such steps turned up with Cr, Mn, Fe, Co, Ni, Ge, Mo, Tc, Ru, Pd, In, Sn, W, Re, Tl and Pb, though seldom with some of them.", "caveats": ["Holding 4f in the core leaves false steps in formation energy. Beyond La's own error against measurement, our sesquioxides in plain r²SCAN are bound too weakly by 0.4 eV for each Pr, 0.25 for Nd and 0.1 for Sm, and too strongly by up to 0.1 for Tb to Er and 0.2 for Tm.", "The steps are smaller in alloys. The energy above competing phases mostly cancels these steps. A frozen 4f shell overstates the lanthanides' contraction. In our r²SCAN tests against measured cells, insulators' volumes were typically 2% too large with Pr or Nd and 1 to 2% too small with Dy to Tm, against 0.5% too large with Y, La or Lu.", "Our PAW files hold the 4f electrons of Tb in the core, as those of a trivalent ion, so its 4f moments and levels are left out unless a method treats that shell by name."]}, "notes": ["Tb is calculated as trivalent, with its 4f electrons held in the core, so their moment and levels are left out. Its PAW file is pslibrary's, regenerated by Quantum ESPRESSO 7.5's atomic code with an added f projector that was set by agreement with VASP.", "Holding 4f in the core leaves false steps in formation energy. Beyond La's own error against measurement, our sesquioxides in plain r²SCAN are bound too weakly by 0.4 eV for each Pr, 0.25 for Nd and 0.1 for Sm, and too strongly by up to 0.1 for Tb to Er and 0.2 for Tm. Gd's and Lu's, with 4f in the valence, are 0.15 and 0.2 too weak on that scale. The steps are smaller in alloys. The energy above competing phases mostly cancels these steps. A frozen 4f shell overstates the lanthanides' contraction. In our r²SCAN tests against measured cells, insulators' volumes were typically 2% too large with Pr or Nd and 1 to 2% too small with Dy to Tm, against 0.5% too large with Y, La or Lu."], "values": {"volume_Å3_per_atom": 24.72, "density_g_per_cm3": 3.67, "band_gap_eV": 2.7, "least_direct_gap_eV": 2.71, "magnetic_order_without_4f_moments": "none"}, "structure": {"cell": {"a": 19.108, "b": 10.254, "c": 12.616}, "sites": [["Ba", "4c", 0, 0.1187, 0.25], ["Ba", "8d", 0.228, 0.213, 0.612], ["Tb", "8d", 0.0738, 0.3712, 0.8877], ["P", "8d", 0.1032, 0.4957, 0.1397], ["P", "8d", 0.1309, 0.0593, 0.9526], ["S", "8d", 0.0164, 0.3874, 0.0999], ["S", "8d", 0.0315, 0.1174, 0.9152], ["S", "8d", 0.0692, 0.3184, 0.6687], ["S", "8d", 0.1463, 0.0671, 0.1144], ["S", "8d", 0.1498, 0.1202, 0.3955], ["S", "8d", 0.1529, 0.4337, 0.2698], ["S", "8d", 0.1689, 0.4945, 0.5142], ["S", "8d", 0.1927, 0.2052, 0.8874]], "relaxed_in": "r²SCAN+D3", "starting_structure": "a measured one from the Crystallography Open Database", "before_relaxation": {"space_group": "Pbcn", "cell": {"a": 19.113, "b": 10.261, "c": 12.616}, "sites": [["Ba", "4c", 0, 0.1196, 0.25], ["Ba", "8d", 0.2278, 0.2111, 0.6112], ["Tb", "8d", 0.0736, 0.3715, 0.887], ["P", "8d", 0.1027, 0.4954, 0.1397], ["P", "8d", 0.1312, 0.0609, 0.9514], ["S", "8d", 0.0163, 0.3868, 0.1001], ["S", "8d", 0.0316, 0.1175, 0.9142], ["S", "8d", 0.0695, 0.3189, 0.6675], ["S", "8d", 0.1469, 0.0689, 0.1127], ["S", "8d", 0.1503, 0.1181, 0.3945], ["S", "8d", 0.1528, 0.4327, 0.2698], ["S", "8d", 0.1684, 0.4938, 0.5139], ["S", "8d", 0.1929, 0.2058, 0.8854]]}}, "measured": ["The calculation began from the structure of COD 4000674 (Klawitter et al., Chemistry of Materials, 2005, doi:10.1021/cm051860n)."], "notes_on_the_results": {"notes": ["Relaxed Ba₃Tb₂P₄S₁₆: space group Pbcn, 100 atoms in the primitive cell, 24.72 Å³ per atom, 3.67 g/cm³", "Neighbours: Ba1 has 8 S at 3.25 to 3.40 Å [distorted BaS₈ cube]. Ba2 has 9 S at 3.23 to 3.54 Å. Tb has 8 S at 2.75 to 3.02 Å. P1 and P2 have 4 S at 2.00 to 2.08 Å. S1 and S3 have 1 P at 2.05 to 2.06 Å, 2 Tb at 2.82 to 3.02 Å and 1 Ba at 3.30 to 3.36 Å. S2 and S6 have 1 P at 2.00 to 2.04 Å, 1 Tb at 2.75 to 2.91 Å and 1 Ba at 3.25 to 3.38 Å. S4 has 1 P at 2.06 Å and 3 Ba (1 at 3.27, 1 at 3.30 and 1 at 3.32 Å). S5 has 1 P at 2.01 Å and 2 Ba at 3.26 and 3.40 Å. S7 and S8 have 1 P at 2.02 to 2.08 Å, 1 Tb at 2.78 to 2.84 Å and 2 Ba at 3.23 to 3.54 Å. The shortest Ba–P distance is 3.84 Å.", "Formation energy: −1.407 eV per atom, from bcc Ba (space group Im-3m), hcp Tb (space group P6_3/mmc; taken without spin, though weak 5d moments would lower it by about 20 meV per atom), black P (space group Cmce; measured enthalpies usually start from red P or else from white P, which lies higher) and orthorhombic S₈ (space group Fddd).", "Magnetism: no moments survive from a start with parallel spins. Tb's 4f moment is left out, since its 4f electrons are held in the core.", "Band gap (r²SCAN+D3): 2.70 eV, indirect, from Γ to a point near k = (0.06, 0.19, 0.21). At their nearest, the two edges' k-points lie 0.16 Å⁻¹ apart. The least direct gap is 2.71 eV, at a point near k = (0, 0, 0.17). Here k is in the reciprocal axes of the conventional cell."]}, "run_times": {"this_calculation": ["The learned potential PET-OMat, first guess at the structure, which DFT may not use (100 atoms): 12 s on 4 vCPUs (Intel Xeon).", "Our DFT code, r²SCAN+D3 single point, 2 runs (100 atoms): 36 s (18 k-points) and 39 s (4 k-points, spin-polarised) on 16 vCPUs (AMD EPYC).", "Our DFT code, r²SCAN+D3 relaxation (100 atoms, 4 k-points, 6 steps): 1.9 min on 16 vCPUs (Intel Xeon).", "Our DFT code, r²SCAN+D3 single point with band energies, 3 runs (100 atoms, 4 k-points): from 60 s (bands at 20 k-points) to 98 s (bands at 36 k-points) on 16 vCPUs, summing to 4.2 min.", "s-dftd3, D3 dispersion energies at several volumes (100 atoms): 1 s on 4 vCPUs (AMD EPYC).", "Together these used 2.0 vCPU-hours."]}}